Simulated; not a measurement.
{"material": "amorphous La₆₁Si₃₉ oxide", "nominal_atomic_percent": {"La": 22.63, "O": 62.89, "Si": 14.47}, "how_its_cells_were_made": "The learned potential PET-MAD-S 1.6 cooled 6 melts of about 97 atoms (starting temperature 3800 to 4200 K) at 84 to 92 K/ps, with its pressure corrected to DFT's, to 45% of their starting temperature, and then to 300 K in a few ps. VASP, in r²SCAN+rVV10 without spin, then relaxed each glass's atoms and volume at 0 K. Springs kept the hot anions from pairing. So fast a quench leaves more disorder than a real glass has, and the composition may really crystallise or unmix.", "cell": "Number 2 of 6. One cell's values scatter about the glass's.", "atoms_in_the_cell": {"La": 22, "O": 61, "Si": 14}, "structure": {"method": "A learned potential's quench, last relaxed in r²SCAN+rVV10 by our DFT code.", "cubic_cell_side_angstrom": 11.335, "positions_angstrom": {"La": [[10.91, 9.12, 9.51], [11.21, 7.48, 6.03], [8.9, 6.09, 8.32], [4.96, 2.55, 8.66], [3.92, 6.46, 1.0], [7.19, 3.99, 0.22], [1.39, 1.68, 9.71], [0.6, 8.45, 2.69], [4.87, 1.14, 1.18], [0.24, 0.23, 5.06], [7.65, 2.87, 6.06], [2.81, 9.61, 11.1], [1.23, 3.6, 6.63], [0.21, 5.49, 0.23], [3.94, 0.9, 5.26], [1.64, 3.01, 2.94], [2.64, 6.73, 8.7], [5.04, 4.15, 3.79], [4.18, 8.95, 3.7], [6.25, 8.85, 10.54], [8.46, 0.47, 11.11], [7.99, 9.51, 6.34]], "O": [[3.77, 4.02, 1.4], [9.43, 11.06, 8.83], [10.38, 1.81, 10.41], [0.9, 5.86, 7.29], [4.88, 10.57, 11.08], [7.08, 4.96, 4.96], [2.76, 2.58, 8.03], [5.15, 9.8, 5.92], [8.7, 3.28, 3.72], [5.55, 4.7, 10.09], [2.19, 10.75, 6.35], [10.3, 7.36, 1.44], [6.4, 9.63, 8.23], [9.65, 5.59, 4.45], [7.66, 0.99, 3.75], [9.09, 2.38, 8.23], [5.75, 8.13, 1.87], [8.93, 9.22, 11.17], [5.28, 11.06, 3.3], [1.87, 1.87, 5.09], [1.87, 7.42, 4.56], [4.87, 0.42, 7.67], [1.62, 10.69, 9.11], [11.3, 1.17, 7.43], [7.46, 9.75, 4.13], [7.78, 7.01, 0.69], [1.73, 5.98, 2.36], [4.58, 5.7, 7.87], [7.19, 11.0, 1.58], [8.95, 0.54, 6.36], [2.64, 5.15, 10.61], [3.89, 2.2, 3.31], [5.53, 2.63, 5.84], [10.88, 9.31, 4.69], [4.26, 7.78, 10.46], [2.5, 0.57, 1.03], [4.07, 6.46, 3.57], [6.49, 2.82, 2.31], [2.02, 10.53, 3.35], [1.25, 8.63, 7.66], [0.6, 10.19, 1.07], [9.73, 8.26, 7.78], [6.12, 5.52, 1.88], [2.49, 4.7, 4.6], [6.87, 6.78, 9.07], [6.98, 4.44, 7.92], [9.17, 4.26, 10.18], [3.69, 9.41, 8.14], [8.75, 2.13, 1.35], [6.59, 1.92, 10.68], [8.33, 7.11, 5.99], [0.35, 1.02, 2.7], [2.92, 8.48, 1.81], [10.69, 4.4, 2.24], [1.39, 3.29, 0.41], [7.71, 7.03, 3.39], [3.61, 2.49, 10.61], [0.04, 3.69, 8.92], [11.07, 3.41, 4.7], [1.25, 7.64, 10.48], [9.8, 6.94, 10.32]], "Si": [[6.83, 6.96, 2.06], [5.05, 10.15, 7.5], [7.94, 2.22, 2.71], [9.74, 0.87, 7.74], [10.09, 4.18, 3.69], [2.92, 3.74, 0.06], [10.0, 3.07, 9.49], [2.48, 6.12, 3.83], [6.93, 10.91, 3.18], [1.36, 11.29, 2.02], [8.1, 6.17, 4.71], [2.17, 9.96, 7.73], [5.93, 5.49, 8.7], [9.21, 7.7, 0.31]]}}, "density": {"method": "The volume that VASP's r²SCAN+rVV10 gave after the learned potential's quench.", "known_error": "It was 4% from the measured density (root mean square) in 45 oxide glasses and dense films.", "g_per_cm3": 5.05}, "thermal_conductivity": {"method": "Calculated by the harmonic theory of Allen and Feldman, in r²SCAN+rVV10 without spin, by our plane-wave PAW DFT code. That relaxed the cell's atoms again at its volume, to 0.003 eV/Å, and found its force constants by perturbation theory, at 500 eV and Γ. They were interpolated to 4×4×4 wavevectors, with the long-ranged forces of the Born charges. A mode's diffusivity sums its couplings to the others by the heat flux, and we gave that sum's delta function a Gaussian's standard deviation of 1 meV, which is four spacings of the lower half of the modes. The modes have Bose–Einstein statistics, and the structure is frozen at every temperature. Anharmonicity, the long free paths of sound waves, any electrons' heat and a film's interfaces are left out.", "known_error": "It usually reads low, and it failed its check on films. For about 55 bulk oxide glasses at room temperature, it gave a median 0.8 of the measured value, and 0.65 to 1.1 for eight in ten. About a quarter of those were measured as diffusivities, which we multiplied by our own heat capacities. For 19 oxide and nitride films the median was 0.8 too, but that range was 0.5 to 1.6, and it predicted the changes between one laboratory's films no better than assuming none. In–Zn and In–Ga–Zn oxides read 0.45 to 0.75, and no oxide of Hf or Zr could be checked. Other temperatures are nearly unchecked, and the cold values can be much lower still, as Si₃N₄'s was at 100 K.", "at_300_k_w_per_m_k": 0.602, "along_x_y_and_z_at_300_k_w_per_m_k": [0.607, 0.635, 0.564], "by_temperature_w_per_m_k": {"100 K": 0.342, "150 K": 0.447, "200 K": 0.518, "250 K": 0.567, "300 K": 0.602, "400 K": 0.646, "500 K": 0.671, "600 K": 0.687}}, "dielectric_response": {"method": "Perturbation theory in r²SCAN+rVV10 by our DFT code, on a shifted 2×2×2 mesh, with the ions' part from the harmonic modes at Γ. One soft mode can dominate that part in a cell.", "known_error": "These weren't themselves checked against measurements. In 356 oxide cells both constants were a median 2% above those of a method in VASP, whose static constant erred by about 25% against measured oxides. That one was 1.6 to 1.8 times too high for five of nine films with much La or Zr, and only 0.4 to 0.6 of the four highest measured constants, those of Nb₂O₅, SrTa₂O₆, LaLuO₃ and a bismuth borate.", "electronic_dielectric_constant": 3.48, "static_dielectric_constant": 15.6, "mean_born_charges_e": {"La": 3.98, "O": -2.15, "Si": 3.13}}, "run_times": ["r²SCAN+rVV10 relaxation, perturbation theory with a field and Allen–Feldman sums in our DFT code (97 atoms): 695 s on 16 vCPUs (AMD EPYC)."]}